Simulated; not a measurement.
{"formula": "MgZrMn2Ge2", "space_group": "P4mm", "property": "altermagnetism and spin splitting", "method": {"name": "r²SCAN", "program": "dft", "known_error": "Its classing of a given order agreed with a second analysis for all 137 antiferromagnets in our tests, so it is as sure as the calculated order and structure."}, "notes": ["The remaining notes are on the crystal's structure and ground state.", "r²SCAN can give a metal moments that are too large, or that the real one lacks, and can choose the wrong order.", "r²SCAN's large moments on Mn made several metals' volumes over 5% too large in our tests."], "values": {"is_altermagnet": false, "largest_spin_moment_within_a_sphere_μB": 3.52, "best_other_order_less_best_altermagnet_meV_per_magnetic_atom": -45}, "structure": {"cell": {"a": 3.905, "c": 6.804}, "sites": [["Mg", "1a", 0, 0, 0], ["Zr", "1b", 0.5, 0.5, 0.3183], ["Mn", "2c", 0.5, 0, 0.6623], ["Ge", "1a", 0, 0, 0.4058], ["Ge", "1b", 0.5, 0.5, 0.9104]], "relaxed_in": "r²SCAN", "starting_structure": "a calculated one from the Open Quantum Materials Database"}, "ground_state": {"method": "r²SCAN", "program": "dft", "energy_above_hull_meV_per_atom": 70, "magnetic_order": "antiferromagnetic"}, "notes_on_the_results": {"notes": ["In the calculated order, spins are parallel out to 6.17 Å, and opposed in all of the Mn–Mn pairs at 6.80 Å and in all at 7.34 Å. The real crystal's pattern can be another.", "It isn't an altermagnet, since a translation takes one spin's atoms to the other's, which makes the two spins' bands the same at every k-point. Of the orders that were searched, the best altermagnet lies 45 meV per Mn higher. That compares the best order of each sort on the structure and k-points of the search's rougher runs, and so leaves out what each gains by relaxing."]}}